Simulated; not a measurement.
{"formula": "AuNpN", "space_group": "P4/nmm", "property": "plasma frequency and Fermi velocity", "method": {"name": "r²SCAN", "program": "The DFT code and BoltzTraP2 26.3.1", "known_error": "In our tests on 28 metals, its plasma frequencies missed the measured ones by 13% in the median and were mostly too high, most of all in the magnets Fe and FeSn, at 1.7 and 2.6 times the measured."}, "notes": ["BoltzTraP2 interpolated the bands from 1176 irreducible k-points. The sums over the Fermi surface are at 300 K, without spin–orbit coupling. The plasma frequency is Drude's, unscreened. All electrons are taken to have one mean free path λ, which isn't calculated. Correlations that make electrons heavier are left out.", "In reality an actinide's 5f bands are much changed by spin–orbit coupling and by correlation, which are left out, so these figures are only a rough guide wherever those bands reach the Fermi level.", "These are the figures of the magnetic order that is given, and can change much with that order.", "The remaining notes are on the crystal's structure and ground state.", "A partly filled 5f shell has several states in r²SCAN, and a calculation can end in one that is up to 0.1 eV per atom above the lowest, with another gap and another ranking of the magnetic orders. In our tests, r²SCAN's volumes for metals with moments on uranium, plutonium or americium ran from 6% too small to 15% too large.", "The ground state's moments on neptunium are the spins alone, without the orbital moments that spin–orbit coupling brings. The real moments on neptunium, and their order, may be quite different, and in many such metals they vanish.", "DFT can miss strong correlation in the 5f bands of neptunium, so the real states at the Fermi level may be quite different.", "r²SCAN can give a metal moments that are too large, or that the real one lacks, and can choose the wrong order."], "values": {"plasma_frequency_eV": 2.24, "rms_fermi_velocity_1e5_m_per_s": 2.77, "resistivity_times_mean_free_path_1e-16_ohm_m2": 36.5, "lowest_plasma_frequency_eV": 0.85, "highest_plasma_frequency_eV": 2.67, "resistivity_times_mean_free_path_along_best_axis_1e-16_ohm_m2": 25.7, "resistivity_times_mean_free_path_along_worst_axis_1e-16_ohm_m2": 228, "spin_polarisation_of_current_percent": 61}, "structure": {"origin_choice": 2, "cell": {"a": 3.903, "c": 7.151}, "sites": [["Au", "2c", 0.25, 0.25, 0.4167], ["Np", "2c", 0.25, 0.25, 0.8458], ["N", "2a", 0.75, 0.25, 0]], "relaxed_in": "r²SCAN", "starting_structure": "a calculated one from the Alexandria database"}, "ground_state": {"method": "r²SCAN", "program": "dft", "energy_above_hull_meV_per_atom": 0, "magnetic_order": "ferromagnetic"}, "notes_on_the_results": {"notes": ["The plasma frequency is 2.67 eV in the ab plane and 0.85 along c, with a root mean square of 2.24.", "The resistivity times λ is 25.7 × 10⁻¹⁶ Ω m² in the ab plane and 228 along c, with a harmonic mean of 36.5.", "The mean plasma frequency is 2.01 eV for the majority spin and 0.99 eV for the minority spin, which add in squares. In these sums the two spins have 0.43 and 0.02 states per eV and atom, with root-mean-square velocities of 2.55 and 5.26 × 10⁵ m/s. With one relaxation time, the current's spin polarisation is 61%, in favour of the majority spin."]}, "run_times": {"this_property": ["r²SCAN single point with band energies (6 atoms, 810 k-points, bands at 75 k-points, spin-polarised): 41 s on 4 vCPUs (AMD EPYC).", "r²SCAN single point with band energies, 7 runs (6 atoms, 810 k-points, spin-polarised): from 15 s (bands at 192 k-points) to 25 s (bands at 588 k-points) on 16 vCPUs (AMD EPYC), summing to 2.4 min.", "BoltzTraP2, band interpolation and Boltzmann transport, 4 runs (6 atoms, 8 bands): from 5 s (75 irreducible k-points) to 16 s (1,176 irreducible k-points) on 4 vCPUs (AMD EPYC), summing to 34 s.", "Together these used 43 vCPU-minutes."]}}